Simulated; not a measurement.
{"formula": "RbGeBr3", "space_group": "Pna2_1", "property": "refractive index and optical absorption", "method": {"name": "r²SCAN+rVV10 by independent particles, moved to HSE06's gap, without excitons, local fields, phonons or spin–orbit coupling", "program": "dft", "known_error": "In our tests on 54 crystals with direct gaps over 1.2 eV, it missed the refractive index measured below the gap by 3% on average, while Abbe numbers were about a quarter too high, and absorption near the edge was often only half the measured."}, "notes": ["The onsets share the error of HSE06's gap. In our tests on 31 oxides and halides of Zn, Cd, Ga, In, Ge, Sn or Sb, HSE06's gap was nearly always narrower than the measured one, by 0.55 eV on average.", "If this is a halide perovskite, its gap with the coupling is far too narrow: in our tests by 0.5 eV with germanium, and in static cubic cells by 1.1 to 2.1 with tin and 1.5 with lead.", "The remaining notes are on the crystal's structure and ground state.", "The gap of a halide in r²SCAN+rVV10 is typically 25 to 35% too narrow, by our tests."], "caution": "Some of these results are doubtful; see the notes after them.", "values": {"refractive_index_at_long_wavelengths": 2.07, "electronic_permittivity": 4.27, "refractive_index_at_589_nm": 2.22, "refractive_index_at_589_nm_by_polarisation": {"along a": 2.21, "along b": 2.19, "along c": 2.27}, "birefringence_at_long_wavelengths": 0.042, "birefringence_at_589_nm": 0.074, "abbe_number": null, "onset_of_direct_absorption_at_1_per_μm_eV": 2.57, "onset_above_band_gap_eV": 0.05, "onset_of_direct_absorption_at_10_per_μm_eV": 3.16, "direct_absorption_at_589_nm_per_μm": 0, "efficiency_of_an_ideal_solar_cell_0.5_μm_thick_by_direct_absorption_percent": 11.1}, "structure": {"cell": {"a": 8.187, "b": 7.407, "c": 11.17}, "sites": [["Rb", "4a", 0.0911, 0.0395, 0], ["Ge", "4a", 0.0338, 0.5184, 0.2303], ["Br", "4a", 0.0065, 0.5799, 0.0082], ["Br", "4a", 0.1816, 0.8089, 0.2832], ["Br", "4a", 0.2051, 0.8307, 0.7104]], "relaxed_in": "r²SCAN+rVV10", "starting_structure": "a measured one from the Crystallography Open Database"}, "ground_state": {"method": "r²SCAN+rVV10", "program": "dft", "energy_above_hull_meV_per_atom": 0, "magnetic_order": "none"}, "notes_on_the_results": {"notes": ["Every transition is moved up by 0.40 eV, which makes the least direct gap 2.52 eV, as in HSE06. That is also its band gap.", "The transition across r²SCAN+rVV10's least direct gap, at Γ, is allowed: its Kane energy 2|p|²/m is 2.41 eV, as a mean over polarisations (0.00 along a, 0.00 along b and 7.2 along c). Another strong transition lies only 0.09 eV higher, and isn't counted.", "Some polarisation reaches 1 per μm at 2.53 eV, and at 2.65 eV all of them do, a spread of 0.12 eV. By axis, it is first reached at 2.65 eV along a, 2.58 eV along b and 2.53 eV along c.", "Up to 10 eV, the mean ε₂, smoothed, has peaks of 3.5 at 3.8 eV, 3.9 at 5.9 eV and 4.5 at 9.0 eV.", "The mean index rises by 0.2268 from 656 to 486 nm, for an Abbe number of 5.4, which doesn't count, since the crystal absorbs at or near those wavelengths.", "Sunlight (AM1.5G) offers 6.0 mA/cm² above the band gap of 2.52 eV, of which a film 500 nm thick on a mirror, with no reflection at its front, absorbs 5.4. With only the radiative loss of a perfect absorber with that gap, a film's efficiency would be 11.1%.", "Spin–orbit coupling, which is left out, narrows the band gap by 0.06 eV, and may move the onsets by as much."]}, "run_times": {"this_property": ["HSE06 single point with band energies (20 atoms, 18 k-points, bands at 4 k-points): 41 s on 32 vCPUs (AMD EPYC).", "r²SCAN+rVV10 single point with independent-particle optics, 2 runs (20 atoms, 24 k-points): 77 s (1 k-point for the optics, 40 empty bands) and 15 min (116 empty bands) on 4 vCPUs (AMD EPYC).", "Together these used 88 vCPU-minutes."]}}